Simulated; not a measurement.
{"formula": "LaPdF6", "space_group": "P-1", "property": "band gap and magnetic moments under pressure", "method": {"name": "r²SCAN, from cells of slightly less and more volume with the shape and atoms relaxed, at 0 K", "program": "dft", "known_error": "In our tests of r²SCAN on nine mostly stiff crystals without moments, the gap's dE/d ln V was on average 1.0 eV from the measured one and its dE/dP 7 meV per GPa, though a soft crystal's error per GPa can be many times that, and those tests say nothing of a magnet's slopes."}, "notes": ["The remaining notes are on the crystal's structure and ground state.", "r²SCAN can choose the wrong magnetic order, or give one to a crystal that really has none."], "caution": "The crystal's structure or ground state is in some doubt; see the notes after the results.", "structure": {"cell": {"a": 4.288, "b": 4.801, "c": 5.583, "alpha": 80.09, "beta": 73.48, "gamma": 89.87}, "sites": [["La", "1a", 0, 0, 0], ["Pd", "1h", 0.5, 0.5, 0.5], ["F", "2i", 0.1421, 0.6061, 0.772], ["F", "2i", 0.2223, 0.1691, 0.5341], ["F", "2i", 0.4336, 0.7698, 0.1549]], "relaxed_in": "r²SCAN", "starting_structure": "a calculated one from the Alexandria database"}, "values": {"gap_slope_with_pressure_meV_per_GPa": -37.7, "gap_slope_with_log_volume_eV": 1.39, "least_direct_gap_slope_with_log_volume_eV": 1.38, "log_moment_slope_with_log_volume": 0.02, "hydrostatic_bulk_modulus_GPa": 36.8}, "ground_state": {"method": "r²SCAN", "program": "dft", "energy_above_hull_meV_per_atom": 75, "band_gap_eV": 1.63, "magnetic_order": "antiferromagnetic"}, "notes_on_the_results": {"notes": ["With 2% less and more volume (steps of 0.02 in ln V), and the shape and atoms relaxed, in the same magnetic order, the pressure changes by +0.72 and −0.75 GPa, which is a bulk modulus of 36.8 GPa. Each 1% of volume changes a by 0.05%, b by 0.38% and c by 0.84%, and the angles too.", "The r²SCAN gap changes by −29 meV when squeezed and by +27 meV when stretched, so dE/d ln V is 1.39 eV and dE/dP is −37.7 meV per GPa.", "The least direct gap changes by −28 meV when squeezed and by +27 meV when stretched, so its dE/d ln V is 1.38 eV and its dE/dP is −37.4 meV per GPa.", "The integral of the spin density's size, which is 0.13 μB per atom, changes by −0.03% when squeezed and by +0.05% when stretched, so d ln m/d ln V is 0.02.", "The remaining notes are on the crystal's structure and ground state.", "The crystal's relaxation moved far from the starting structure.", "Without a U, the gap in r²SCAN of a compound with moments on an open d shell can be several times too narrow."]}, "run_times": {"this_property": ["r²SCAN relaxation in a fixed cell, 11 runs (16 atoms, 192 k-points, spin-polarised): from 19 s (2 steps) to 68 s (5 steps) on 16 vCPUs, summing to 7.0 min.", "r²SCAN single point with band energies, 3 runs (16 atoms, 192 k-points, spin-polarised): from 14 s to 72 s (both of those: bands at 85 k-points) on 16 vCPUs (Intel Xeon), summing to 1.9 min.", "Together these used 2.4 vCPU-hours."]}}